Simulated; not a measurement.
{"property": "core-level binding energies and their shifts (XPS)", "surface": "Ir(111), with a quarter layer of O in fcc hollows (2×2)", "species": "Zr(NMe2)4 (tetrakis(dimethylamido)zirconium), adsorbed whole. Its Zr is bonded to 1 Ir and 1 O of the surface; 2 of its N are each bonded to 1 Ir of the surface.", "structure_from": "r²SCAN+rVV10 in our DFT code relaxed it, after a search with a learned potential. It's the lowest structure found in which the adsorbate stays whole, and its reactions, which may lead lower, weren't searched for. In that functional it lies at -3.92 eV from the clean slab and the free adsorbate.", "series": ["Core levels after adsorption of compounds of Zr on Ir(111), with a quarter layer of O in fcc hollows (2×2), changing the ligands", "Core levels after adsorption of the compounds M(NMe2)4 on Ir(111), with a quarter layer of O in fcc hollows (2×2), changing the central atom M", "Core levels after adsorption of Zr(NMe2)4 on metals with adsorbed O, changing the metal, with its usual cover of O"], "slab": "The slab was cut from the bulk crystal, with 4 atomic layers. The lowest 2 are held at the bulk's places. Here its cell has 64 Ir, 4 O, Zr, 8 C, 4 N and 24 H in all, on 1.02 nm², which makes 0.98 of the added species per nm².", "definition": "A binding energy is the energy that takes one electron out of that atom's core shell, with the other electrons relaxed and the nuclei held, as in the main line of an X-ray photoelectron spectrum (XPS). It counts from the Fermi level. For a shift from a gas, the clean face's work function is added. A shift is this line less the other, so that a positive one is a higher binding energy. Its initial-state part is the change in the depth of the shell's Kohn–Sham level without a hole, and its final-state part is the rest, which is negative where the hole is better screened. Satellites, multiplets and vibrations are left out.", "method": "Plane-wave PAW DFT in VASP 6.6.1, in r²SCAN, RPBE and PBEsol, all on that one structure, with a cutoff of 450 eV, real-space projectors, Gaussian smearing of 0.15 eV, a shifted 3×3 mesh, and the Coulomb kernel cut off across the vacuum. The PAW files are Ir, O, Zr_sv, C, N_GW and H. Each energy is the difference of two self-consistent total energies, with and without the hole (ΔSCF). The hole is spherical and has no spin, and the rest of the core is frozen. The runs have no spin. The electron goes to the Fermi level. Our own classical correction, for a charge and its mirror image with the calculated dipole, takes out the repulsion of the hole's periodic images. Charges are Bader's, from critic2, and count the hole's own. They're only a rough guide to a shift, since a hole makes its atom's basin swell, and the border between two atoms of one element moves easily. So a species' gain of Bader electrons overstates what the hole draws from the slab, most of all where its atom is bonded to the surface. A bond here is a distance within about 0.4 Å of the sum of two covalent radii.", "scale": "The calculation gives only differences, so each functional is made to match one measured line of each element, which no shift depends on: Zr 3d5/2 at 178.8 eV from the Fermi level in zirconium (as given by the X-Ray Data Booklet); N 1s at 405.52 eV in NH3 gas (as given by Jana and Herbert, 2023); C 1s at 290.84 eV in CH4 gas (as given by Wang and Chong, 2025); Ir 4f7/2 at 60.8 eV from the Fermi level in iridium (as given by the X-Ray Data Booklet); O 1s at 539.9 eV in H2O gas (as given by Ozaki et al., 2016).", "known_errors": "Our lab check was on faces of metals, clean and with atoms or small molecules. r²SCAN missed 19 measured shifts of the substrate's own top atoms by 0.07 eV on average, or 20% of their mean size (RPBE by 0.06 eV and PBEsol by 0.06 eV), and by 0.1 at most, and had the right sign in 15 of the 15 of 0.2 eV or more. It missed 34 binding energies by 0.20 eV on average, or 0.05% (RPBE by 0.26 eV and PBEsol by 0.27 eV), and by 0.7 at most. In a change of those from one species or surface to another it missed by 0.29 eV, or 23% of the changes' mean size. That met our own marks. It had no case like this one, with such a species on this sort of substrate, so these values' errors may be larger. A transition metal's own line in a compound is less sure: r²SCAN missed 6 measured shifts of Ti, Cr, Fe and Co between gases by 0.45 eV on average, or 18% (HSE06 by 0.30 eV). The scale of Zr is set in a metallic crystal, and carries over to other materials less well. On such scales r²SCAN's binding energies of gases were off from measurements by -0.1 to +0.1 eV for Sn, -1.2 to -0.3 eV for Ti, -1.1 to -0.3 eV for Cr, +0.3 to +0.4 eV for Fe and +0.2 to +0.9 eV for Co (at most 0.3%), and no other element was tested. A distance between such a line and another element's has that error too, and shifts between like compounds should be surer. On the molecules by which we chose the PAW files, r²SCAN's shifts differed on average from those of all-electron PySCF, whose whole core relaxes, by 0.05 eV for Zr (2%; 4 molecules; 0.05 eV in the final-state part alone), 0.04 eV for N (1%; 8 molecules; 0.02 eV in the final-state part alone), 0.05 eV for C (1%; 10 molecules; 0.03 eV in the final-state part alone) and 0.03 eV for O (2%; 8 molecules; 0.05 eV in the final-state part alone). No all-electron calculation has tested the frozen core of Ir. In tests on Al, Cu or Ru, a line moved by 0.02 eV on average and 0.07 at most with the holes twice as far apart, at the same coverage (6 holes, in PBEsol); by 0.01 eV on average and 0.02 at most with a finer k-mesh (6 holes, in PBEsol); by 0.04 eV on average and 0.14 at most with a cutoff of 600 eV and exact projectors (6 holes, in r²SCAN). At the top of a tall species the holes' distance moved one by 0.11 eV. No thicker slab of a metal was tested. No shift of a surface species from a free molecule was checked against measurements, and such a one also has the error of the face's vacuum level. The lines are for this coverage, and include the field of the species in the other cells. In three PBEsol tests outside metals, a quarter of the coverage moved a line by 0.14 to 0.37 eV, or 14 to 27% of the species' change to the vacuum level. A line also depends on its structure: bonds 0.02 Å shorter moved one molecule's Hf 4f by 0.22 eV.", "substrate": {"about": "Its own lines are of a hole in a supercell of 64 atoms of the bulk crystal, at the slab's calculated lattice. The scales' crystals have lattices of their own, so even a pure metal's line can differ a little from the one that sets its scale.", "binding_energy_eV": {"Ir 4f7/2": {"r²SCAN": 60.81, "RPBE": 60.81, "PBEsol": 60.81}}, "clean_face's_work_function_eV": {"r²SCAN": 5.71, "RPBE": 5.47, "PBEsol": 5.73}, "work_function_with_the_species_in_r²SCAN_eV": 4.1}, "lines": [{"line": "Zr 3d5/2", "atom": "Zr1", "which_is": "Zr in Zr(NMe2)4, bonded to 4 N, and to O and Ir of the surface", "atoms_like_it_with_itself": 1, "bond_lengths_ang": {"N": [2.06, 2.07, 2.42, 2.43], "surface O": [2.26], "surface Ir": [2.79]}, "height_over_the_clean_face's_outermost_heavy_atom_ang": 1.5, "binding_energy_eV": {"r²SCAN": 180.13, "RPBE": 180.04, "PBEsol": 179.9}, "shifts": [{"from": "free Zr(NMe2)4's Zr bonded to 4 N", "eV": {"r²SCAN": 0.63, "RPBE": 0.48, "PBEsol": 0.7}, "initial-state_part_in_r²SCAN_eV": 2.71, "final-state_part_in_r²SCAN_eV": -2.08}], "in_r²SCAN": {"bader_charge_without_and_with_the_hole_e": [2.34, 2.15], "species'_gain_of_bader_electrons_with_the_hole": 0.87, "correction_for_the_hole's_images_already_included_eV": -0.02}}, {"line": "N 1s", "atom": "N2", "which_is": "N in Zr(NMe2)4, bonded to 2 C and Zr, and to Ir of the surface", "atoms_like_it_with_itself": 2, "bond_lengths_ang": {"C": [1.47, 1.48], "Zr": [2.43], "surface Ir": [2.16]}, "height_over_the_clean_face's_outermost_heavy_atom_ang": 1.1, "binding_energy_eV": {"r²SCAN": 397.7, "RPBE": 397.82, "PBEsol": 397.98}, "shifts": [{"from": "free Zr(NMe2)4's N bonded to 2 C and Zr", "eV": {"r²SCAN": 0.57, "RPBE": 0.49, "PBEsol": 0.7}, "initial-state_part_in_r²SCAN_eV": 2.98, "final-state_part_in_r²SCAN_eV": -2.41}], "in_r²SCAN": {"bader_charge_without_and_with_the_hole_e": [-1.12, -1.14], "species'_gain_of_bader_electrons_with_the_hole": 0.65, "correction_for_the_hole's_images_already_included_eV": -0.02}}, {"line": "C 1s", "atom": "C3", "which_is": "C in Zr(NMe2)4, bonded to 3 H and N", "atoms_like_it_with_itself": 8, "bond_lengths_ang": {"H": [1.09, 1.09, 1.1], "N": [1.48]}, "height_over_the_clean_face's_outermost_heavy_atom_ang": 1.7, "binding_energy_eV": {"r²SCAN": 284.37, "RPBE": 284.45, "PBEsol": 284.41}, "shifts": [{"from": "free Zr(NMe2)4's C bonded to 3 H and N (the mean of 8 such atoms, at 290.89 eV in r²SCAN, which lie from 290.81 to 290.98)", "eV": {"r²SCAN": -0.81, "RPBE": -0.9, "PBEsol": -0.72}, "initial-state_part_in_r²SCAN_eV": 1.29, "final-state_part_in_r²SCAN_eV": -2.1}], "in_r²SCAN": {"bader_charge_without_and_with_the_hole_e": [0.28, -0.82], "species'_gain_of_bader_electrons_with_the_hole": 0.51, "range_of_the_like_atoms'_initial-state_shifts_from_this_one_eV": [-0.05, 0.41], "correction_for_the_hole's_images_already_included_eV": -0.03}}, {"line": "N 1s", "atom": "N4", "which_is": "N in Zr(NMe2)4, bonded to 2 C and Zr", "atoms_like_it_with_itself": 2, "bond_lengths_ang": {"C": [1.45, 1.45], "Zr": [2.07]}, "height_over_the_clean_face's_outermost_heavy_atom_ang": 2.5, "binding_energy_eV": {"r²SCAN": 397.33, "RPBE": 397.41, "PBEsol": 397.55}, "shifts": [{"from": "free Zr(NMe2)4's N bonded to 2 C and Zr", "eV": {"r²SCAN": 0.2, "RPBE": 0.09, "PBEsol": 0.27}, "initial-state_part_in_r²SCAN_eV": 1.86, "final-state_part_in_r²SCAN_eV": -1.66}], "in_r²SCAN": {"bader_charge_without_and_with_the_hole_e": [-1.29, -1.2], "species'_gain_of_bader_electrons_with_the_hole": 0.57, "range_of_the_like_atoms'_initial-state_shifts_from_this_one_eV": [0.0, 0.07], "correction_for_the_hole's_images_already_included_eV": -0.09}}, {"line": "Ir 4f7/2", "atom": "Ir5", "which_is": "surface Ir bonded to 9 Ir, and to N of the species", "atoms_like_it_with_itself": 2, "bond_lengths_ang": {"Ir": "2.69 to 2.86", "species N": [2.16]}, "height_over_the_clean_face's_outermost_heavy_atom_ang": -1.0, "binding_energy_eV": {"r²SCAN": 60.46, "RPBE": 60.46, "PBEsol": 60.47}, "shifts": [{"from": "the substrate's own line", "eV": {"r²SCAN": -0.35, "RPBE": -0.35, "PBEsol": -0.33}, "initial-state_part_in_r²SCAN_eV": -0.46, "final-state_part_in_r²SCAN_eV": 0.11}], "in_r²SCAN": {"bader_charge_without_and_with_the_hole_e": [0.16, -0.01], "correction_for_the_hole's_images_already_included_eV": 0.0}}, {"line": "O 1s", "atom": "O6", "which_is": "surface O bonded to 3 Ir, and to Zr of the species", "atoms_like_it_with_itself": 1, "bond_lengths_ang": {"Ir": [2.09, 2.1, 2.11], "species Zr": [2.26]}, "height_over_the_clean_face's_outermost_heavy_atom_ang": 0.1, "binding_energy_eV": {"r²SCAN": 530.33, "RPBE": 530.44, "PBEsol": 530.69}, "in_r²SCAN": {"bader_charge_without_and_with_the_hole_e": [-0.97, -0.71], "correction_for_the_hole's_images_already_included_eV": 0.0}}, {"line": "Ir 4f7/2", "atom": "Ir7", "which_is": "surface Ir bonded to O and 9 Ir, and to Zr of the species", "atoms_like_it_with_itself": 1, "bond_lengths_ang": {"O": [2.11], "Ir": "2.61 to 2.83", "species Zr": [2.79]}, "height_over_the_clean_face's_outermost_heavy_atom_ang": -1.3, "binding_energy_eV": {"r²SCAN": 60.72, "RPBE": 60.72, "PBEsol": 60.72}, "shifts": [{"from": "the substrate's own line", "eV": {"r²SCAN": -0.09, "RPBE": -0.09, "PBEsol": -0.09}, "initial-state_part_in_r²SCAN_eV": -0.24, "final-state_part_in_r²SCAN_eV": 0.15}], "in_r²SCAN": {"bader_charge_without_and_with_the_hole_e": [-0.04, -0.18], "correction_for_the_hole's_images_already_included_eV": 0.0}}], "agreement_of_the_functionals": {"shifts_whose_sign_they_agree_on": 4, "shifts_whose_sign_they_disagree_on": 0, "other_shifts_within_0.1_eV_of_zero_in_one_or_more": 2, "their_mean_span": "0.13 eV, or 31% of the shifts' mean size"}, "clean_face's_top_atoms'_binding_energies_in_r²SCAN_eV": ["O bonded to 3 Ir, 0.0 Å deep: 530.22", "Ir bonded to O and 9 Ir, 1.2 Å deep: 60.71", "Ir bonded to 9 Ir, 1.3 Å deep: 60.08", "Ir bonded to 12 Ir, 3.4 Å deep: 60.88"], "structure": {"about": "In Å, with z along the outward normal. The atoms with lines are numbered, and the rest of the species and the slab's nearest atoms follow.", "cell_ang": [[10.844, 0.0, 0.0], [-5.422, 9.391, 0.0], [0.0, 0.0, 23.0]], "atoms": ["Zr1 0.00 0.00 0.00", "N2 1.45 1.91 -0.42", "C3 0.07 -3.20 0.15", "N4 -1.63 0.77 1.01", "Ir5 1.53 2.26 -2.55", "O6 1.53 -0.84 -1.44", "Ir7 0.12 -0.02 -2.79", "C -2.15 -2.46 0.28", "N -0.87 -2.22 -0.43", "H -2.88 -1.70 0.05", "H -2.55 -3.44 0.01", "H -1.96 -2.47 1.36", "H 0.16 -3.00 1.23", "H 1.06 -3.11 -0.29", "H -0.28 -4.22 0.02", "C -2.08 0.10 2.22", "C -2.57 1.83 0.69", "H -3.09 -0.31 2.09", "H -1.42 -0.73 2.50", "H -2.11 0.80 3.07", "H -2.24 2.41 -0.17", "H -2.68 2.52 1.54", "H -3.57 1.42 0.47", "C 2.45 -1.38 1.45", "N 1.25 -0.58 1.53", "C 1.11 -0.05 2.88", "H 2.64 -1.72 0.43", "H 2.39 -2.27 2.10", "H 3.33 -0.80 1.77", "H 0.29 0.67 2.94", "H 0.95 -0.84 3.62", "H 2.03 0.48 3.17", "C 2.78 1.64 0.16", "C 0.91 3.04 0.35", "H 3.23 0.75 -0.27", "H 3.45 2.49 0.00", "H 2.67 1.50 1.24", "H -0.11 3.27 0.06", "H 0.92 2.78 1.42", "H 1.52 3.94 0.21", "O 4.21 -5.49 -1.51", "O 6.92 -0.81 -1.49", "Ir 1.56 -2.46 -2.77", "Ir 2.95 -0.04 -2.76", "Ir -1.13 -2.39 -2.57", "O 4.25 3.86 -1.49", "Ir -1.16 0.73 -4.94", "Ir -2.50 -0.01 -2.71", "Ir -1.19 2.25 -2.73", "Ir 0.17 -1.63 -4.96", "Ir 1.54 0.75 -4.96", "Ir 4.26 2.25 -2.74", "Ir 2.84 4.67 -2.71", "Ir 0.23 4.68 -2.72", "Ir 2.87 3.07 -4.93", "Ir 0.19 3.07 -4.94", "Ir 0.23 -4.74 -2.75", "Ir 1.54 6.94 -2.72", "Ir 1.53 -7.09 -2.80", "Ir 2.83 -4.71 -2.73", "Ir 4.25 -2.40 -2.79", "Ir 5.55 -0.02 -2.72"]}, "run_times": ["the ground state of a slab in VASP, in PBEsol and then RPBE and then r²SCAN (105 atoms): 2,237 s on 16 vCPUs (AMD EPYC).", "a core hole of a slab in VASP, in PBEsol and then RPBE and then r²SCAN, 7 runs (105 atoms): 1,568 to 3,461 s each on 16 vCPUs (AMD EPYC, Intel Xeon)."]}